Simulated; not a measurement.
{"formula": "FeRhO4", "space_group": "P2_1/c", "property": "orbital make-up of the electronic states", "method": {"name": "r²SCAN+U (U = 2.5 eV on Fe), with Löwdin's projections of the states", "program": "our DFT code", "known_error": "In our tests on eleven compounds of Cr to Ni, VASP's U, which acts on other orbitals than our DFT code's, gave the d states 1 to 9 points more of the valence edge, in one made the lowest empty state another band's, and moved the d states' centre up by up to 0.4 eV and the anion's p down by up to 0.6 in the five where those were compared, while another choice of orbitals often changes a share by 10 to 60% of itself."}, "notes": ["Our DFT code projects the states on free atoms' orbitals, made orthogonal by Löwdin's method, and our own script averages over energy, so counts and shares are approximate.", "A shell's centre is the mean energy of the middle 80% of its filled states, over all its element's atoms, and its marks are the means around their 10% and 90% points. Its count includes its share of the bonds, so a formally empty shell has one too.", "What a shell has below the lowest energy that is counted, as in the 2s bands of N, O and F, is left out, so its count can be short.", "Energies are from the Fermi level, and states are counted down to −12 eV. A shell may have gaps between its marks, so its centre is a mean and needn't be a level. Weight in a distant band can pull a mark far out, and the centre too.", "The U lowers the filled states of the shell that it acts on and raises the empty ones, so these figures depend on its size.", "Densities of states are of both spins, and are converged to about 5%, except beside narrow peaks and in dips. Those at the Fermi level are averaged over about 0.1 eV, so beside a steep edge they take in its tail.", "The rest of the states lies in shells that aren't named, such as most elements' outer s, or in no orbital, as between the atoms. Most metals' empty p shells aren't projected on, so their neighbours' counts and shares take in part of that weight.", "The remaining notes are on the crystal's structure and ground state.", "r²SCAN+U can choose the wrong magnetic order, or give one to a crystal that really has none."], "caution": "The crystal's structure or ground state is in some doubt; see the notes after the results.", "values": {"filled_shells": {"Fe 3d": {"electrons_per_atom": 5.6, "centre_eV": -6.3, "lower_mark_eV": -7.8, "upper_mark_eV": -2.4}, "Rh 4d": {"electrons_per_atom": 6.8, "centre_eV": -3.82, "lower_mark_eV": -7.1, "upper_mark_eV": -0.6}, "O 2p": {"electrons_per_atom": 4.9, "centre_eV": -3.65, "lower_mark_eV": -6.9, "upper_mark_eV": -1.0}}, "states_at_the_fermi_level_per_eV_per_atom": 0.28, "mean_states_per_eV_per_atom_in_ranges_from_the_fermi_level": {"−1.5 to 0 eV": 0.65, "−0.3 to 0 eV": 0.54, "0 to 0.3 eV": 0.24, "0 to 1.5 eV": 0.25}, "shares_at_the_fermi_level_percent": {"O 2p": 53, "Rh 4d": 39, "Fe 3d": 5, "the rest": 3}, "states_at_the_fermi_level_per_eV_per_atom_of_its_element": {"Fe 3d": 0.086, "Rh 4d": 0.67, "O 2p": 0.23}}, "structure": {"cell": {"a": 5.456, "b": 4.459, "c": 5.458, "beta": 111.89}, "sites": [["Fe", "2a", 0, 0, 0], ["Rh", "2d", 0.5, 0, 0.5], ["O", "4e", 0.1586, 0.2022, 0.3477], ["O", "4e", 0.3443, 0.7089, 0.6584]], "relaxed_in": "r²SCAN+U (U = 2.5 eV on Fe)", "starting_structure": "a calculated one from the Alexandria database"}, "ground_state": {"method": "r²SCAN+U", "program": "our DFT code", "energy_above_hull_meV_per_atom": 80, "magnetic_order": "ferrimagnetic"}, "notes_on_the_results": {"notes": ["Within 1.5 eV of the Fermi level the density of states, per eV and atom and averaged over about 0.1 eV, is highest (1.03) at −1.40 eV. It stays above half of that from −2.43 to −0.78 eV, which reaches beyond those 1.5 eV. Within 1.5 eV of the Fermi level it is lowest (0.064) at +1.25 eV.", "The remaining notes are on the crystal's structure and ground state.", "The electrons with a U may settle in several states, and this is the lowest that a search found in this cell.", "The crystal comes out as a metal with its U, which suits insulators: a U favours moments, and an order of charges or orbitals that would open a gap can be missed.", "The ground state leaves out spin–orbit coupling, which is strong on Rh, and can change or remove the moments, and with them the order and any gap."]}, "run_times": {"this_property": ["Our DFT code, r²SCAN+U single point with density of states (12 atoms, 392 k-points, 2,535-point k-mesh for the density of states, spin-polarised): 91 s on 16 vCPUs (AMD EPYC)."]}}